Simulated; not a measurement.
{"formula": "AcRuGeN", "space_group": "P4/nmm", "property": "relaxed structure and formation energy", "method": {"name": "r²SCAN", "program": "dft", "known_error": "On compounds other than oxides and halides in our tests, it missed measured formation enthalpies by 0.06 eV per atom and volumes by 1.6% on average."}, "notes": ["A learned potential took the relaxation's first steps, and DFT finished it. No distortion of lower symmetry was looked for, except any that an order of spins or orbitals brings, so the crystal may be unstable against one.", "The values with spin–orbit coupling rest on a further run, with no atom moved. All the others leave it out.", "The hull is built from a list of measured and predicted phases of these elements, in the same method. Most of those were relaxed by a learned potential and then loosely by DFT, which in a few left the potential's cell as it was.", "In our tests the cohesive energies of 22 transition metals missed by 0.4 eV per atom on average, and a compound carries its elements' errors in proportion.", "The states at the Fermi level are averaged over about 0.1 eV.", "The formation energy is relative to fcc Ac, hcp Ru, diamond Ge and N₂ molecules.", "Our list of phases has no other structure of this formula, so none was compared.", "Actinium has no stable isotope, so this crystal is radioactive."], "structure": {"origin_choice": 2, "cell": {"a": 4.136, "c": 8.604}, "sites": [["Ac", "2c", 0.25, 0.25, 0.3388], ["Ru", "2a", 0.75, 0.25, 0], ["Ge", "2c", 0.25, 0.25, 0.8546], ["N", "2c", 0.25, 0.25, 0.6304]], "relaxed_in": "r²SCAN", "before_relaxation": {"source": "a calculated one from the Alexandria database", "space_group": "P4/nmm", "origin_choice": 2, "cell": {"a": 4.163, "c": 8.628}, "sites": [["Ac", "2c", 0.25, 0.25, 0.3387], ["Ru", "2a", 0.75, 0.25, 0], ["Ge", "2c", 0.25, 0.25, 0.8527], ["N", "2c", 0.25, 0.25, 0.628]]}}, "values": {"formation_energy_eV_per_atom": -0.872, "energy_above_hull_meV_per_atom": 0, "cohesive_energy_eV_per_atom": 5.49, "band_gap_eV": 0.0, "states_at_fermi_level_per_eV_per_atom": 0.26, "unenhanced_sommerfeld_coefficient_mJ_per_K2_per_mol_of_atoms": 0.62, "density_g_per_cm3": 9.36, "volume_Å3_per_atom": 18.4, "magnetic_order": "none", "formation_energy_with_spin_orbit_eV_per_atom": -0.87, "band_gap_with_spin_orbit_eV": 0.0, "states_at_fermi_level_with_spin_orbit_per_eV_per_atom": 0.27, "dimensions_of_bonding": 3, "is_polar": false, "nearest_neighbours_Å": {"Ge–N": 1.93, "Ru–Ge": 2.42, "Ac–N": 2.51}, "neighbours": {"Ac": "5 N (1 at 2.51 and 4 at 2.94 Å), 4 Ge at 3.36 Å, 4 Ru at 3.57 Å and 8 Ac (4 at 4.03 and 4 at 4.14 Å)", "Ru": "4 Ge at 2.42 Å, 4 Ru at 2.92 Å and 4 Ac at 3.57 Å", "Ge": "1 N at 1.93 Å, 4 Ru at 2.42 Å and 4 Ac at 3.36 Å", "N": "1 Ge at 1.93 Å and 5 Ac (1 at 2.51 and 4 at 2.94 Å) [NGeAc₅ octahedron, uneven bonds, angles 85 to 95°]"}, "shortest_distances_of_other_pairs_Å": {"Ge–Ge": 3.85}, "lowest_mixture_of_other_formulas": [{"formula": "AcRu2Ge2", "space_group": "I4/mmm", "share_of_atoms": 0.515, "formation_energy_eV_per_atom": -0.703, "structure_is_by_analogy": true}, {"formula": "Ac2RuN3", "space_group": "Immm", "share_of_atoms": 0.265, "formation_energy_eV_per_atom": -0.97, "structure_is_by_analogy": true}, {"formula": "Ac3Ge6N11", "space_group": "P4bm", "share_of_atoms": 0.147, "formation_energy_eV_per_atom": -0.69, "structure_is_by_analogy": true}, {"formula": "AcN", "space_group": "P6_3mc", "share_of_atoms": 0.073, "formation_energy_eV_per_atom": -1.291, "structure_is_from": "the Materials Project"}], "energy_above_that_mixture_meV_per_atom": -57}, "notes_on_the_results": {"notes": ["Through its 5 N, Ac shares edges with 8 Ac, and corners with 4 Ac (Ac–N–Ac 170°). That count leaves out Ru and Ge.", "The relaxed crystal is itself among the listed phases, one from Alexandria.", "No lower state came from starting with parallel or opposed spins.", "It has no gap, as the valence and conduction bands overlap, by at least 0.63 eV.", "With spin–orbit coupling it has no gap, as the valence and conduction bands overlap by at least 0.57 eV. Without it there is none, as they overlap by at least 0.63 eV. The two overlaps come from different k-points, so a change in them needn't all be the coupling's."]}, "run_times": {"relaxation_and_ground_state": ["The learned potential PET-MAD, first guess at the structure, which DFT may not use (8 atoms): 10 s on 4 vCPUs (Intel Xeon).", "r²SCAN single point, 9 runs: from 9 s (8 atoms, 216 k-points, light settings) to 3.3 min (16 atoms, 128 k-points, spin-polarised, light settings) on 4 vCPUs (Intel Xeon), summing to 11 min.", "r²SCAN single point, 2 runs (16 atoms, spin-polarised, light settings): 39 s (108 k-points) and 68 s (128 k-points) on 16 vCPUs (Intel Xeon).", "r²SCAN relaxation (8 atoms, 294 k-points, 9 steps): 2.3 min on 4 vCPUs (Intel Xeon).", "r²SCAN single point with band energies, 3 runs (8 atoms, 294 k-points): from 20 s (bands at 17 k-points) to 47 s (bands at 160 k-points) on 4 vCPUs (Intel Xeon), summing to 87 s.", "r²SCAN single point with band energies (8 atoms, 294 k-points, bands at 456 k-points): 42 s on 16 vCPUs (Intel Xeon).", "r²SCAN single point with density of states (8 atoms, 128 k-points, 1,024-point k-mesh for the density of states): 43 s on 4 vCPUs (Intel Xeon).", "r²SCAN+SOC single point with density of states (8 atoms, 128 k-points, 1,024-point k-mesh for the density of states): 80 s on 16 vCPUs (Intel Xeon).", "r²SCAN+SOC single point with band energies (8 atoms, 128 k-points, bands at 14 k-points): 25 s on 16 vCPUs (Intel Xeon).", "Together these used 2.2 vCPU-hours."]}}